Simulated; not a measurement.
{"formula": "LaScMgGe2", "space_group": "I-4m2", "property": "relaxed structure and formation energy", "method": {"name": "r²SCAN", "program": "dft", "known_error": "On alloys and other crystals with few anions or none in our tests, it missed measured formation enthalpies by 0.05 eV per atom and volumes by 1.5% on average. Its competing phases and elements may have used any of our builds. Put on one zero, their energies agreed within 0.13 meV per atom in nine of ten, but about one magnetic run in fifty ended in another state."}, "notes": ["A learned potential took the relaxation's first steps, and DFT finished it. No distortion of lower symmetry was looked for, except any that an order of spins or orbitals brings, so the crystal may be unstable against one.", "The hull is built from a list of measured and predicted phases of these elements, in the same method. Most of those were relaxed by a learned potential and then loosely by DFT, which in a few left the potential's cell as it was.", "In our tests the cohesive energies of 22 transition metals missed by 0.4 eV per atom on average, and a compound carries its elements' errors in proportion.", "The states at the Fermi level are averaged over about 0.1 eV.", "Our list of phases has no other structure of this formula, so none was compared."], "structure": {"cell": {"a": 4.383, "c": 11.911}, "sites": [["La", "2a", 0, 0, 0], ["Sc", "2c", 0, 0.5, 0.25], ["Mg", "2d", 0, 0.5, 0.75], ["Ge", "4e", 0, 0, 0.3894]], "relaxed_in": "r²SCAN", "before_relaxation": {"source": "a calculated one from the Alexandria database", "space_group": "I-4m2", "cell": {"a": 4.384, "c": 11.977}, "sites": [["La", "2a", 0, 0, 0], ["Sc", "2c", 0, 0.5, 0.25], ["Mg", "2d", 0, 0.5, 0.75], ["Ge", "4e", 0, 0, 0.3903]]}}, "values": {"formation_energy_eV_per_atom": -0.787, "energy_above_hull_meV_per_atom": 39, "cohesive_energy_eV_per_atom": 4.27, "band_gap_eV": 0.0, "states_at_fermi_level_per_eV_per_atom": 0.29, "unenhanced_sommerfeld_coefficient_mJ_per_K2_per_mol_of_atoms": 0.68, "density_g_per_cm3": 5.13, "volume_Å3_per_atom": 22.88, "magnetic_order": "none", "dimensions_of_bonding": 3, "is_polar": false, "nearest_neighbours_Å": {"Ge–Ge": 2.63, "Mg–Ge": 2.75, "Sc–Ge": 2.75, "La–Ge": 3.37}, "neighbours": {"La": "8 Ge at 3.37 Å, 4 Sc at 3.70 Å and 4 Mg at 3.70 Å", "Sc": "4 Ge at 2.75 Å, 4 Mg at 3.10 Å and 4 La at 3.70 Å", "Mg": "4 Ge at 2.75 Å, 4 Sc at 3.10 Å and 4 La at 3.70 Å", "Ge": "1 Ge at 2.63 Å, 2 Sc at 2.75 Å, 2 Mg at 2.75 Å and 4 La at 3.37 Å"}, "lowest_mixture_of_other_formulas": [{"formula": "La4Mg5Ge6", "space_group": "Cmc2_1", "share_of_atoms": 0.577, "formation_energy_eV_per_atom": -0.749}, {"formula": "Sc5Ge3", "space_group": "P6_3/mcm", "share_of_atoms": 0.246, "formation_energy_eV_per_atom": -0.919, "structure_is_from": "the Materials Project"}, {"formula": "La2Sc3Ge4", "space_group": "Pnma", "share_of_atoms": 0.139, "formation_energy_eV_per_atom": -0.978, "structure_is_by_analogy": true}, {"formula": "La2MgGe2", "space_group": "P4/mbm", "share_of_atoms": 0.038, "formation_energy_eV_per_atom": -0.854, "structure_is_by_analogy": true}], "energy_above_that_mixture_meV_per_atom": 39}, "notes_on_the_results": {"notes": ["The formation energy is relative to double hcp La, hcp Sc (ferromagnetic in r²SCAN, unlike the real metal; the moments lower that metal by about 40 meV per Sc atom), hcp Mg and diamond Ge.", "No lower state came from starting with parallel or opposed spins. The first, coarse run had moments, which died in the relaxation.", "Its electrons could fill whole bands, but these overlap the next by at least 1.05 eV."]}, "run_times": {"relaxation_and_ground_state": ["The learned potential PET-MAD, first guess at the structure, which DFT may not use (5 atoms): 16 s on 4 vCPUs (AMD EPYC).", "r²SCAN single point, 9 runs: from 7 s (5 atoms, 288 k-points, light settings) to 17 s (10 atoms, 128 k-points, spin-polarised, light settings) on 4 vCPUs (AMD EPYC), summing to 1.9 min.", "r²SCAN single point (10 atoms, 144 k-points, spin-polarised, light settings): 10 s on 16 vCPUs (AMD EPYC).", "r²SCAN relaxation, 2 runs (5 atoms, 400 k-points, spin-polarised, 4 steps): 13 s each on 16 vCPUs (AMD EPYC).", "r²SCAN single point with band energies (5 atoms, 400 k-points, bands at 184 k-points): 19 s on 4 vCPUs (AMD EPYC).", "Together these used 20 vCPU-minutes."]}}